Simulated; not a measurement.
{"formula": "Ca2MnO4", "space_group": "Cmce", "property": "effective masses", "method": {"name": "r²SCAN+U without spin–orbit coupling or phonons, as the bare bands' conductivity masses, averaged over each edge's carriers at 300 K", "program": "The DFT code and BoltzTraP2 26.3.1", "known_error": "We have no test on magnets, whose masses depend strongly on the functional and the U."}, "notes": ["A carrier's mass is the harmonic mean over directions.", "The distance to the next band is the least at one k-point, among the states within 0.1 eV of the edge.", "The moments are held in their order, which a real crystal may have lost at 300 K. Another order, even of nearly the same energy, can halve or double a heavy mass.", "Values are capped at 50 mₑ. A heavier mass is only rough, and the interpolation's noise can make it far too light.", "These masses can depend strongly on the U, and with the same U two codes differed by a quarter in one of our tests. Real carriers in such a crystal may hop as small polarons, which are left out.", "Coordinates of k are in the reciprocal axes of the conventional cell.", "The remaining notes are on the crystal's structure and ground state.", "In our tests on oxides, the gap in r²SCAN with a U missed measured ones by 0.5 eV on average, and was about as often too wide as too narrow.", "r²SCAN+U can choose the wrong magnetic order, or give one to a crystal that really has none."], "caution": "Some of these results are doubtful; see the notes after them.", "structure": {"cell": {"a": 12.067, "b": 5.169, "c": 5.169}, "sites": [["Ca", "8d", 0.3514, 0, 0], ["Mn", "4a", 0, 0, 0], ["O", "8d", 0.161, 0, 0], ["O", "8f", 0, 0.2053, 0.2947]], "relaxed_in": "r²SCAN+U (U = 1.7 eV on Mn)", "starting_structure": "a calculated one from the Alexandria database"}, "values": {"electron_mass_mₑ": 0.46, "electron_masses_by_direction_mₑ": {"along c": 0.31, "along b": 0.31, "along a": "over 50"}, "electron_density_of_states_mass_mₑ": 1.6, "effective_density_of_conduction_states_at_300_K_per_cm3": 5.1e+19, "conduction_bottom_at": "zone-boundary point k = (1, 0, 0)", "distance_to_the_next_conduction_band_of_its_spin_eV": 1.07, "hole_mass_mₑ": 2.2, "hole_masses_by_direction_mₑ": {"along a": 1.3, "along b": 2.8, "along c": 4.4}, "hole_density_of_states_mass_mₑ": 3.0, "effective_density_of_valence_states_at_300_K_per_cm3": 1.3e+20, "valence_top_at": "zone-boundary point k = (1, 0, 0)", "distance_to_the_next_valence_band_of_its_spin_eV": 0.03}, "ground_state": {"method": "r²SCAN+U", "program": "dft", "energy_above_hull_meV_per_atom": 0, "magnetic_order": "antiferromagnetic"}, "notes_on_the_results": {"notes": ["Electrons, whose edge lies at the zone-boundary point k = (1, 0, 0): 0.31 mₑ along c, 0.31 along b and 4600 along a, with a harmonic mean of 0.46. Their density-of-states mass, with all bands and valleys, is 1.61 mₑ. At the edge's own wavevector, the next band of its spin lies 1.36 eV higher. Among the states within 0.1 eV of the edge, that vertical distance falls to about 1.07 eV.", "The gap of these bands, 1.60 eV, is well under HSE06's, 2.70, but HSE06 can overstate the gaps of such compounds, so either may be the nearer.", "The remaining notes are on the crystal's structure and ground state.", "The crystal's relaxation began in space group Pbca with 28 atoms in the primitive cell, and ended within 0.03 Å of the higher symmetry of space group Cmce."]}, "run_times": {"this_property": ["r²SCAN+U single point with band energies, 5 runs (14 atoms, 216 k-points, spin-polarised): from 19 s (bands at 103 k-points) to 77 s (bands at 320 k-points) on 16 vCPUs (Intel Xeon), summing to 3.0 min.", "BoltzTraP2, band interpolation and Boltzmann transport (14 atoms, 16 bands, 628 irreducible k-points): 11 s on 4 vCPUs (AMD EPYC).", "Together these used 48 vCPU-minutes."]}}